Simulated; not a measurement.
{"formula": "Na2Ti6O13", "space_group": "C2/m", "property": "relaxed structure and ground state", "method": {"name": "r²SCAN+D3", "program": "dft", "in_general": "The crystal is relaxed with density functional theory in a plane-wave PAW code, using r²SCAN+D3, with spin. That is r²SCAN, a meta-GGA functional, with the D3(BJ) correction for dispersion forces. DFT starts from a learned potential's guess (PET-MAD or PET-OMat) where that lies near the starting structure, and from the starting structure too where the guess goes far. A few collinear magnetic orders are tried wherever a moment survives, and the relaxation keeps the starting symmetry unless such an order lowers it. All this is at 0 K, for perfectly ordered crystals, without zero-point energy, spin–orbit coupling or a Hubbard U. D3 adds an attraction between pairs of atoms, whose strength goes by their elements and their numbers of neighbours. It is used with Becke–Johnson damping and without its three-body term. D4 has one, but its pair terms differ too, since they depend on charges and have other fitted numbers. In the binding between layers, chains or molecules, that difference outweighed the triples in about half of 38 crystals that we compared. For some elements the pairs' strength can change abruptly with the number of neighbours, which put steps of up to 75 meV per atom in the energies of their measured crystals as we scaled the cells. Such steps turned up with Cr, Mn, Fe, Co, Ni, Ge, Mo, Tc, Ru, Pd, In, Sn, W, Re, Tl and Pb, though seldom with some of them."}, "values": {"volume_Å3_per_atom": 12.05, "density_g_per_cm3": 3.55, "formation_energy_eV_per_atom": -3.168, "band_gap_eV": 3.49, "least_direct_gap_eV": 3.49, "magnetic_order": "none"}, "structure": {"cell": {"a": 15.005, "b": 3.718, "c": 9.18, "beta": 98.8}, "sites": [["Na", "4i", 0.4614, 0, 0.2672], ["Ti", "4i", 0.1147, 0, 0.0963], ["Ti", "4i", 0.1648, 0, 0.4359], ["Ti", "4i", 0.2269, 0, 0.7692], ["O", "2a", 0, 0, 0], ["O", "4i", 0.0688, 0, 0.2923], ["O", "4i", 0.1251, 0, 0.6147], ["O", "4i", 0.1627, 0, 0.9134], ["O", "4i", 0.2409, 0, 0.2472], ["O", "4i", 0.2977, 0, 0.5706], ["O", "4i", 0.3559, 0, 0.8811]], "relaxed_in": "r²SCAN+D3", "starting_structure": "a measured one from the Crystallography Open Database", "before_relaxation": {"space_group": "C2/m", "cell": {"a": 15.11, "b": 3.744, "c": 9.169, "beta": 98.98}, "sites": [["Na", "4i", 0.4611, 0, 0.2658], ["Ti", "4i", 0.1144, 0, 0.0973], ["Ti", "4i", 0.1663, 0, 0.4364], ["Ti", "4i", 0.228, 0, 0.7709], ["O", "2a", 0, 0, 0], ["O", "4i", 0.0705, 0, 0.2924], ["O", "4i", 0.1266, 0, 0.6141], ["O", "4i", 0.1637, 0, 0.9132], ["O", "4i", 0.24, 0, 0.2447], ["O", "4i", 0.297, 0, 0.5713], ["O", "4i", 0.3567, 0, 0.883]]}}, "measured": ["Measured at an unlisted temperature: a = 15.110 Å, b = 3.744 Å, c = 9.169 Å and β = 98.98° (Kataoka et al., Chemistry of Materials, 2011; COD 4000748). The relaxed volume is 1.2% smaller. In the measured cell, the relaxed fractional coordinates put every atom within 0.03 Å of its measured place."], "notes_on_the_results": {"notes": ["Relaxed Na₂Ti₆O₁₃: space group C2/m, 21 atoms in the primitive cell, 12.05 Å³ per atom, 3.55 g/cm³", "Neighbours: Na has 10 O (4 at 2.45 to 2.60 and 6 at 2.95 to 3.29 Å) [2 more O at 3.65 to 3.69 Å]. Ti1 and Ti3 have 6 O at 1.75 to 2.25 Å [TiO₆ octahedron, uneven bonds, angles 77 to 104°]. Ti2 has 6 O (4 at 1.80 to 1.95 and 2 at 2.18 to 2.22 Å) [TiO₆ octahedron, uneven bonds, angles 77 to 109°]. O1 has 2 Ti at 1.81 Å (180° apart) and 4 Na at 3.20 Å. O2 has 2 Ti at 1.80 and 2.02 Å (108° apart) and 2 Na at 2.45 Å. O3 has 2 Ti at 1.83 and 1.92 Å (109° apart) and 2 Na at 2.60 Å. O4 has 2 Ti at 1.75 and 1.93 Å (169° apart) and 2 Na at 2.95 Å. O5 and O6 have 4 Ti (2 at 1.93 to 1.95 and 2 at 2.17 to 2.25 Å, the nearest two 146 to 148° apart). O7 has 3 Ti (2 at 1.91 and 1 at 2.05 Å). The shortest Ti–Ti distance is 3.06 Å, Na–Ti 3.36 Å and Na–Na 3.72 Å.", "Formation energy: −3.168 eV per atom, from bcc Na (space group Im-3m), ω-Ti (space group P6/mmm; r²SCAN+D3 puts this form 22 meV per atom lower than hcp Ti) and O₂ molecules.", "Magnetism: no moments survive from a start with parallel spins.", "Band gap (r²SCAN+D3): 3.49 eV, direct, at a point near k = (1, 0.34, 0). The valence bands are as high at a point near k = (0.38, 0.42, −0.2), to within 0.01 eV. Here k is in the reciprocal axes of the conventional cell."]}, "run_times": {"this_calculation": ["r²SCAN+D3 single point (21 atoms, 48 k-points, spin-polarised): 18 s on 4 vCPUs (AMD EPYC).", "r²SCAN+D3 single point (21 atoms, 150 k-points): 7 s on 16 vCPUs (AMD EPYC).", "r²SCAN+D3 relaxation (21 atoms, 48 k-points, 6 steps): 7 s on 16 vCPUs (AMD EPYC).", "r²SCAN+D3 single point with band energies, 2 runs (21 atoms, 48 k-points): 5 s (bands at 32 k-points) and 8 s (bands at 90 k-points) on 16 vCPUs (AMD EPYC).", "s-dftd3, D3 dispersion energies at several volumes (21 atoms): 1 s on 4 vCPUs (Intel Xeon).", "Together these used 8.5 vCPU-minutes."]}}